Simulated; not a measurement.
{"formula": "Na3Mg2OsO6", "space_group": "C2/m", "property": "relaxed structure and formation energy", "method": {"name": "r²SCAN", "program": "dft", "known_error": "On oxides and halides in our tests, it missed measured formation enthalpies by 0.07 eV per atom and volumes by 1% on average. Its competing phases and elements may have used any of our builds. Put on one zero, their energies agreed within 0.13 meV per atom in nine of ten, but about one magnetic run in fifty ended in another state."}, "notes": ["A learned potential took the relaxation's first steps, and DFT finished it. No distortion of lower symmetry was looked for, except any that an order of spins or orbitals brings, so the crystal may be unstable against one.", "The values with spin–orbit coupling rest on a further run, with no atom moved and the spins started along c. All the others leave it out.", "The hull is built from a list of measured and predicted phases of these elements, in the same method. Most of those were relaxed by a learned potential and then loosely by DFT, which in a few left the potential's cell as it was.", "In our tests the cohesive energies of 22 transition metals missed by 0.4 eV per atom on average, and a compound carries its elements' errors in proportion.", "A label such as Na1 counts that element's sites, in the structure's order.", "The formation energy is relative to bcc Na, hcp Mg, hcp Os and O₂ molecules.", "Our list of phases has no other structure of this formula, so none was compared.", "Its gap is called direct or indirect in the zone of the magnetic cell, which is twice as large as the crystal's primitive cell and folds its bands.", "With spin–orbit coupling a gap in r²SCAN is usually too narrow, so it needn't be nearer the real one than the gap without.", "The magnetic orders were compared without spin–orbit coupling, which is strong on Os, and can change which is lowest.", "r²SCAN can choose the wrong magnetic order, or give one to a crystal that really has none."], "caution": "Some of these results are doubtful; see the notes after them.", "structure": {"cell": {"a": 5.286, "b": 9.15, "c": 5.606, "beta": 108.4}, "sites": [["Na", "2a", 0, 0, 0], ["Na", "4g", 0, 0.3299, 0], ["Mg", "4h", 0, 0.1665, 0.5], ["Os", "2d", 0, 0.5, 0.5], ["O", "4i", 0.2512, 0, 0.7022], ["O", "8j", 0.2262, 0.3415, 0.7032]], "relaxed_in": "r²SCAN", "before_relaxation": {"source": "a calculated one, made by putting other elements into a structure from the Materials Project or the Crystallography Open Database and relaxing it with the learned potential PET-OMat", "space_group": "C2/m", "cell": {"a": 5.353, "b": 9.264, "c": 5.7, "beta": 108.46}, "sites": [["Na", "2a", 0, 0, 0], ["Na", "4g", 0, 0.3308, 0], ["Mg", "4h", 0, 0.1666, 0.5], ["Os", "2d", 0, 0.5, 0.5], ["O", "4i", 0.251, 0, 0.7005], ["O", "8j", 0.2259, 0.3417, 0.7023]]}}, "values": {"formation_energy_eV_per_atom": -2.083, "energy_above_hull_meV_per_atom": 0, "cohesive_energy_eV_per_atom": 4.73, "band_gap_eV": 1.57, "gap_is_direct": false, "least_direct_gap_eV": 1.64, "density_g_per_cm3": 5.21, "volume_Å3_per_atom": 10.72, "magnetic_order": "antiferromagnetic", "kind_of_order_is_decided_in_this_method": true, "net_moment_μB_per_formula_unit": 0.0, "formation_energy_with_spin_orbit_eV_per_atom": -2.084, "band_gap_with_spin_orbit_eV": 1.4, "dimensions_of_bonding": 3, "is_polar": false, "nearest_neighbours_Å": {"Os–O": 1.99, "Mg–O": 2.1, "Na–O": 2.33}, "neighbours": {"Na1": "6 O (4 at 2.33 and 2 at 2.44 Å) [NaO₆ octahedron, angles 77 to 103°]", "Na2": "6 O (2 at 2.34, 2 at 2.36 and 2 at 2.41 Å) [NaO₆ octahedron, angles 76 to 101°]", "Mg": "6 O (2 at 2.10 and 4 at 2.11 Å) [MgO₆ octahedron, angles 81 to 96°]", "Os": "6 O at 1.99 Å [OsO₆ octahedron, angles 87 to 93°]", "O1": "1 Os at 1.99 Å, 2 Mg at 2.10 Å and 3 Na (2 at 2.36 and 1 at 2.44 Å)", "O2": "1 Os at 1.99 Å, 2 Mg at 2.11 Å and 3 Na (1 at 2.33, 1 at 2.34 and 1 at 2.41 Å)"}, "shortest_distances_of_other_pairs_Å": {"Na–Na": 3.02, "Mg–Mg": 3.05, "Mg–Os": 3.05, "Na–Mg": 3.18, "Na–Os": 3.19}, "lowest_mixture_of_other_formulas": [{"formula": "Na3OsO4", "space_group": "P2/c", "share_of_atoms": 0.667, "formation_energy_eV_per_atom": -1.6, "structure_is_by_analogy": true}, {"formula": "MgO", "space_group": "Fm-3m", "share_of_atoms": 0.333, "formation_energy_eV_per_atom": -2.973, "structure_is_from": "the Materials Project"}], "energy_above_that_mixture_meV_per_atom": -25}, "notes_on_the_results": {"notes": ["Through its 6 O, each Na shares edges with 6 Na, 4 Mg and 2 Os, and corners with 4 Mg and 2 Os. Through its 6 O, Mg shares edges with 6 Na, 3 Mg and 3 Os, and corners with 6 Na. Through its 6 O, Os shares edges with 6 Na and 6 Mg, and corners with 6 Na.", "The relaxed crystal is itself among the listed phases, one from our own calculations.", "A non-collinear magnetic order, of which none was calculated, is likely to be lower.", "Without a U, the gap in r²SCAN of a compound with moments on an open d shell can be several times too narrow."]}, "run_times": {"relaxation_and_ground_state": ["The learned potential PET-MAD, first guess at the structure, which DFT may not use (12 atoms): 15 s on 4 vCPUs (Intel Xeon).", "r²SCAN single point, 11 runs: from 6 s (12 atoms, 80 k-points, spin-polarised) to 41 s (24 atoms, 144 k-points, spin-polarised) on 4 vCPUs, summing to 3.1 min.", "r²SCAN single point, 2 runs (24 atoms, spin-polarised, light settings): 3 s (24 k-points) and 6 s (32 k-points) on 16 vCPUs (AMD EPYC).", "r²SCAN relaxation (12 atoms, 80 k-points, spin-polarised, 6 steps): 24 s on 4 vCPUs (Intel Xeon Platinum 8488C).", "r²SCAN single point with band energies, 2 runs (24 atoms, 144 k-points, spin-polarised): 3 s (bands at 60 k-points) and 3 s (bands at 84 k-points) on one H100 GPU.", "r²SCAN single point with band energies (24 atoms, 30 k-points, bands at 10 k-points, spin-polarised): 13 s on 4 vCPUs (Intel Xeon 6975P-C).", "r²SCAN+SOC single point with band energies, 2 runs (24 atoms, 30 k-points): 27 s (with a search for the band edges over many further k-points) and 29 s (bands at 10 k-points) on 16 vCPUs (AMD EPYC).", "Together these used 33 vCPU-minutes and 6 s of an H100."]}}